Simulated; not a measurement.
{"formula": "Ti2AlN", "space_group": "R3m", "property": "electron–phonon coupling and superconductivity", "method": {"name": "Harmonic phonons and their coupling to the electrons by linear response in r²SCAN, without spin–orbit coupling, and then the isotropic Eliashberg equations, with an assumed μ* of 0.13, the conventional value (arXiv:cond-mat/9604124), which we take at the phonons' root mean square energy", "program": "dft", "known_error": "In our tests on 39 superconductors it gave 0.3 to 5.5 times the measured transition temperature, and typically 1.3 times, on 20 its λ was typically 1.5 times the value inferred from experiment, and a few metals that hardly superconduct, or don't, got transitions of up to 12 K."}, "notes": ["The mesh of phonons stands for a supercell 12 Å wide. The electrons' smearing of 0.4 eV, with which the phonons were calculated, can hide a weak charge-density wave. For the sums over the Fermi surface, the phonons and their coupling were interpolated onto a much denser mesh.", "A transition temperature of zero means that none was found down to 0.1 K."], "caution": "The crystal's structure or ground state is in some doubt; see the notes after the results.", "structure": {"cell": {"a": 2.968, "c": 20.575}, "sites": [["Ti", "3a", 0, 0, 0], ["Ti", "3a", 0, 0, 0.2196], ["Al", "3a", 0, 0, 0.4425], ["N", "3a", 0, 0, 0.6105]], "relaxed_in": "r²SCAN", "starting_structure": "a calculated one from the Alexandria database"}, "values": {"electron_phonon_coupling_lambda": 0.27, "lambda_by_the_element_that_moves": {"Ti": 0.15, "Al": 0.07, "N": 0.05}, "three_lowest_branches_share_of_lambda_percent": 27, "most_strongly_coupled_share_of_the_zone_that_gives_half_of_lambda_percent": 44, "superconducting_temperature_K": 0.0, "superconducting_temperature_at_other_mu_star_K": {"0.10": 0, "0.16": 0}, "superconducting_temperature_anisotropic_K": 0.0, "sommerfeld_coefficient_with_phonon_enhancement_mJ_per_K2_per_mol_of_formula_units": 5.2, "states_of_both_spins_at_fermi_level_per_eV_per_atom": 0.43, "plasma_energy_eV": 3.9, "root_mean_square_fermi_speed_1e6_m_per_s": 0.42, "coupling_weighted_logarithmic_mean_phonon_energy_meV": 36, "coupling_weighted_root_mean_square_phonon_energy_meV": 42, "lambda_times_mean_square_phonon_energy_meV2": 490, "phonon_energy_below_which_half_of_lambda_lies_meV": 34, "highest_phonon_energy_meV": 77}, "measured": ["Measured on Ti2AlN (MAX phase, P63/mmc): Sommerfeld coefficient 1.48 mJ/(K²·mol of atoms) (low-temperature heat capacity)."], "ground_state": {"method": "r²SCAN", "program": "dft", "energy_above_hull_meV_per_atom": 25, "magnetic_order": "none"}, "notes_on_the_results": {"notes": ["With an eighth of the points on the mesh for the Fermi surface, λ comes out within 1%. The full mesh's density of states is within 3% of the converged one. The phonons' own mesh wasn't refined.", "The remaining notes are on the crystal's structure and ground state.", "The crystal lies 25 meV per atom above another structure of this formula, one from the Materials Project in space group P6_3/mmc."]}, "run_times": {"this_property": ["r²SCAN single point (4 atoms, 256 k-points): 7 s on 4 vCPUs (AMD EPYC).", "r²SCAN relaxation (4 atoms, 784 k-points, 4 steps): 13 s on 4 vCPUs (AMD EPYC).", "r²SCAN relaxation (4 atoms, 5,324 k-points, 4 steps): 13 s on 16 vCPUs (AMD EPYC).", "r²SCAN DFPT electron–phonon coupling with its ground state, Boltzmann resistivity and Eliashberg equations (4 atoms, 864 k-points, 32-point q-mesh, 10,976-point fine k- and q-mesh): 8.4 min on 16 vCPUs (AMD EPYC).", "Together these used 2.3 vCPU-hours."]}}